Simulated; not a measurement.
{"formula": "NaPu(CO3)2", "space_group": "Pmc2_1", "property": "relaxed structure and formation energy", "method": {"name": "r²SCAN", "program": "dft", "known_error": "On compounds of Pa to Cm in our tests, with or without rVV10, it missed over 50 measured formation enthalpies by 0.07 to 0.08 eV per atom and 147 volumes by 2.2% on average."}, "notes": ["A learned potential took the relaxation's first steps, and DFT finished it. No distortion of lower symmetry was looked for, except any that an order of spins or orbitals brings, so the crystal may be unstable against one.", "The values with spin–orbit coupling rest on a further run, with no atom moved and the spins started along c. All the others leave it out. With Pa to Cm we haven't tested the coupling's effect on the formation energy against measurement, and it can differ much between functionals and between programs.", "The hull is built from a list of measured and predicted phases of these elements, in the same method. Most of those were relaxed by a learned potential and then loosely by DFT, which in a few left the potential's cell as it was.", "In our tests the cohesive energies of Th to Cm missed by up to 1 eV per atom.", "The density takes Pu's mass number as 244.", "A label such as C1 counts that element's sites, in the structure's order.", "Our list of phases has no other structure of this formula, so none was compared.", "A partly filled 5f shell has several states in r²SCAN, and a calculation can end in one that is up to 0.1 eV per atom above the lowest, with another gap and another ranking of the magnetic orders.", "The moments on plutonium are the spins alone, without the orbital moment, which opposes the spin and is usually as large or larger. The real moments on plutonium, and their order, may be quite different, or they may vanish. With five 5f electrons plutonium's real moment is about 1 μB at most, and with six it is zero, so a larger spin here doesn't mean a larger real moment.", "Plutonium has no stable isotope, so this crystal is radioactive.", "Its band edges weren't searched for again with spin–orbit coupling, so its gap with that may be too wide. Its two gaps alone don't show whether spin–orbit coupling has inverted the bands.", "With spin–orbit coupling a gap in r²SCAN is usually too narrow, unless the bands are inverted, so it needn't be nearer the real one than the gap without.", "r²SCAN can choose the wrong magnetic order, or give one to a crystal that really has none."], "values": {"formation_energy_eV_per_atom": -2.195, "energy_above_hull_meV_per_atom": 0, "cohesive_energy_eV_per_atom": 5.85, "band_gap_eV": 0.7, "gap_is_direct": false, "least_direct_gap_eV": 0.93, "density_g_per_cm3": 5.55, "volume_Å3_per_atom": 11.58, "magnetic_order": "ferrimagnetic", "kind_of_order_is_decided_in_this_method": true, "net_moment_μB_per_formula_unit": 0.0, "formation_energy_with_spin_orbit_eV_per_atom": -2.181, "band_gap_with_spin_orbit_eV": 0.44, "dimensions_of_bonding": 3, "is_polar": true, "nearest_neighbours_Å": {"C–O": 1.28, "Na–O": 2.3, "Pu–O": 2.44}, "neighbours": {"Na": "7 O at 2.30 to 2.57 Å", "Pu": "10 O at 2.44 to 2.66 Å", "C1 and C2": "3 O at 1.28 to 1.29 Å", "O1 and O3": "1 C at 1.28 to 1.29 Å, 1 Na at 2.53 to 2.57 Å and 2 Pu at 2.57 to 2.61 Å", "O2": "1 C at 1.29 Å and 2 Pu at 2.44 and 2.66 Å", "O4": "1 C at 1.28 Å, 2 Na at 2.30 and 2.32 Å and 1 Pu at 2.51 Å"}, "shortest_distances_of_other_pairs_Å": {"Na–C": 2.84, "Pu–C": 2.91, "Na–Na": 3.56, "Na–Pu": 3.82, "Pu–Pu": 3.96}, "lowest_mixture_of_other_formulas": [{"formula": "Na2C2O5", "space_group": "P-1", "share_of_atoms": 0.45, "formation_energy_eV_per_atom": -1.72, "structure_is_from": "our own calculations"}, {"formula": "PuO2", "space_group": "Fm-3m", "share_of_atoms": 0.3, "formation_energy_eV_per_atom": -3.581, "structure_is_from": "the Materials Project"}, {"formula": "CO2", "space_group": "Pa-3", "share_of_atoms": 0.225, "formation_energy_eV_per_atom": -1.365, "structure_is_from": "the Materials Project"}, {"formula": "C", "share_of_atoms": 0.025}], "energy_above_that_mixture_meV_per_atom": -40}, "structure": {"cell": {"a": 5.108, "b": 6.392, "c": 7.092}, "sites": [["Na", "2a", 0, 0.0263, 0], ["Pu", "2b", 0.5, 0.3616, 0.3041], ["C", "2a", 0, 0.4685, 0.9673], ["C", "2b", 0.5, 0.0833, 0.7155], ["O", "2a", 0, 0.354, 0.3823], ["O", "2b", 0.5, 0.2654, 0.6377], ["O", "4c", 0.2208, 0.3806, 0.0034], ["O", "4c", 0.2865, 0.0133, 0.2529]], "relaxed_in": "r²SCAN", "before_relaxation": {"source": "a guess, made by putting other elements into another crystal's structure, and relaxing or resizing it with learned potentials", "space_group": "Pmc2_1", "cell": {"a": 5.087, "b": 6.35, "c": 7.089}, "sites": [["Na", "2a", 0, 0.0278, 0], ["Pu", "2b", 0.5, 0.3623, 0.3054], ["C", "2a", 0, 0.4693, 0.9731], ["C", "2b", 0.5, 0.0862, 0.7194], ["O", "2a", 0, 0.3516, 0.3877], ["O", "2b", 0.5, 0.2719, 0.6449], ["O", "4c", 0.2229, 0.3805, 0.0086], ["O", "4c", 0.2855, 0.0129, 0.255]]}}, "notes_on_the_results": {"notes": ["Through its 7 O, Na shares edges with 2 Na, 4 Pu and 1 C, and corners with 2 Pu and 5 C. Through its 10 O, Pu shares faces with 2 Pu, edges with 4 Na and 3 C, and corners with 2 Na, 2 Pu and 4 C. Through its 3 O, C1 shares edges with 1 Na and 2 Pu, and corners with 1 Na and 2 Pu. Through its 3 O, C2 shares an edge with 1 Pu, and corners with 4 Na and 2 Pu.", "The formation energy is relative to bcc Na, distorted δ-Pu (not its usual form, antiferromagnetic in r²SCAN, unlike the real metal), graphite and O₂ molecules.", "The relaxed crystal is itself among the listed phases, one built by analogy with a form of NaCeC₂O₆.", "Its opposed Pu moments are equal, as in an antiferromagnet, and it counts as ferrimagnetic only because the cell that was calculated lacks the symmetry that relates their sites in the structure that is given.", "In its magnetic order, a distortion shifts atoms by up to 0.03 Å, which is averaged out in the structure that is given. Before that averaging, Pu has 10 O at 2.44 to 2.66 Å.", "The band gap runs from the top of the valence bands in the spin of the negative moments to the bottom of the conduction bands in the other. Its gap is called direct or indirect in the zone of the magnetic cell, which is 4 times as large as the crystal's primitive cell and folds its bands. r²SCAN puts the filled 5f levels of plutonium too high and the empty ones too low, so the real gap may be much wider than r²SCAN's, as it was by 1.5 to 2 eV in our tests of three dioxides."]}, "run_times": {"relaxation_and_ground_state": ["The learned potential PET-OMat, first guess at the structure, which DFT may not use (20 atoms): 15 s on 4 vCPUs (AMD EPYC).", "r²SCAN single point, 5 runs (20 atoms, spin-polarised): from 1.9 min (96 k-points, light settings) to 2.2 min (72 k-points, light settings) on 4 vCPUs (Intel Xeon), summing to 10 min.", "r²SCAN single point, 17 runs (spin-polarised): from 18 s (40 atoms, 40 k-points, light settings) to 29 min (80 atoms, 50 k-points) on 16 vCPUs, summing to 51 min.", "r²SCAN relaxation, 2 runs (20 atoms, 72 k-points, spin-polarised): 52 s (2 steps) and 94 s (11 steps) on 16 vCPUs (AMD EPYC).", "r²SCAN relaxation (80 atoms, 18 k-points, spin-polarised, 11 steps): 88 min on 32 vCPUs (Intel Xeon).", "r²SCAN relaxation, with its SCF unconverged (80 atoms, 18 k-points, spin-polarised): 21 min on 16 vCPUs (Intel Xeon).", "r²SCAN single point with band energies, 3 runs (80 atoms, spin-polarised): from 12 min (12 k-points, bands at 21 k-points) to 39 min (50 k-points, bands at 48 k-points) on 16 vCPUs, summing to 67 min.", "r²SCAN+SOC single point with band energies, with its SCF unconverged (80 atoms, 12 k-points, bands at 21 k-points): 48 min on 16 vCPUs (Intel Xeon).", "r²SCAN+SOC single point with band energies (80 atoms, 12 k-points, bands at 21 k-points): 33 min on 16 vCPUs (AMD EPYC).", "Together these used 107 vCPU-hours."]}}